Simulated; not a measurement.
{"formula": "Y3NiAl3", "space_group": "C2/m", "property": "magnetic ground state among collinear orders", "method": {"name": "r²SCAN", "program": "dft", "known_error": "On metals with no moment on V to Ni or in an f shell in our tests, it told rightly whether a magnet has a net moment or is an antiferromagnet in 4 of 7, gave moments to 7 of 18 that have no magnetic order, and made weak magnets' moments several times too large. Its competing phases and elements may have used any of our builds. Put on one zero, their energies agreed within 0.13 meV per atom in nine of ten, but about one magnetic run in fifty ended in another state."}, "notes": ["The moments are spins alone, and a site's is that within a sphere whose radius is about 0.4 of its atom's shortest bond.", "A label such as Y2 counts that element's sites, in the structure's order."], "caution": "Some of these results are doubtful; see the notes after them.", "structure": {"cell": {"a": 11.326, "b": 3.839, "c": 15.035, "beta": 107.44}, "sites": [["Y", "4i", 0.0182, 0, 0.3879], ["Y", "4i", 0.1211, 0, 0.9215], ["Y", "4i", 0.2437, 0, 0.2406], ["Ni", "4i", 0.2863, 0, 0.6228], ["Al", "4i", 0.3151, 0, 0.4619], ["Al", "4i", 0.4004, 0, 0.9226], ["Al", "4i", 0.4734, 0, 0.7676]], "relaxed_in": "r²SCAN", "starting_structure": "a calculated one from the Alexandria database"}, "values": {"magnetic_order": "antiferromagnetic", "kind_of_order_is_decided_in_this_method": false, "net_moment_μB_per_formula_unit": 0.0, "site_moments_μB": {"Y2": [0.14, -0.14], "Y3": [0.06, -0.06], "Ni": [0.04, -0.04]}, "list_of_orders": [{"order": "the ground state's order (spins opposed in all of the Y2–Y2 pairs at 12.14 Å)", "energy_meV_per_magnetic_atom": -1.6}, {"order": "parallel spins", "energy_meV_per_magnetic_atom": 0}, {"order": "no moments", "energy_meV_per_magnetic_atom": 21}]}, "ground_state": {"method": "r²SCAN", "program": "dft", "energy_above_hull_meV_per_atom": 46}, "notes_on_the_results": {"notes": ["By their coarse meshes of k-points, the list's energies can be several meV off.", "The magnetic order is undecided, since the lowest states are too close to rank with confidence. One of them has a net moment of 0.6 μB per formula unit, and the values are for another. Spins are parallel out to 11.96 Å, and opposed in all of the Y2–Y2 pairs at 12.14 Å and in none at 12.23 Å. The spins form (001) layers 2.2 to 12.1 Å apart, two up and two down. DFT often gives a metal weak moments that the real one lacks, so this one's may not be real.", "This is the lowest state found from 13 collinear starts. The list's distances and energies, per magnetic atom, are from rougher runs with fewer k-points, on the structure relaxed from parallel spins. With the full k-points, and relaxed only where that promised a gain, this state lies 1.7 meV per magnetic atom below parallel spins. Relaxing this order promised next to no gain, so its structure is the one to which the parallel start relaxed. Most of the moment lies outside the spheres of the atoms that count as magnetic, so these energies aren't couplings between those atoms' spins. The atoms that count as magnetic here are 1/3 of the Y."]}}